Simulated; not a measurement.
{"formula": "CsGaS3", "space_group": "P2_1/c", "property": "refractive index and optical absorption", "method": {"name": "r²SCAN+rVV10 by independent particles, moved to HSE06's gap, without excitons, local fields, phonons or spin–orbit coupling", "program": "dft", "known_error": "In our tests on 54 crystals with direct gaps over 1.2 eV, it missed the refractive index measured below the gap by 3% on average, while Abbe numbers were about a quarter too high, and absorption near the edge was often only half the measured."}, "notes": ["Local fields, which are strong in a molecule or a molecular ion, would lower the index most along its bonds, and can halve the birefringence.", "The onsets share the error of HSE06's gap. In our tests on 150 semiconductors to which it gave 1 to 4 eV, HSE06 missed the measured gap by 0.3 eV on average, and was up to about 1 eV too narrow in ionic ones.", "Coordinates of k are in the reciprocal axes of the conventional cell.", "The remaining notes are on the crystal's structure and ground state.", "The gap in r²SCAN+rVV10 is typically 20 to 30% too narrow, by our tests."], "structure": {"cell": {"a": 7.489, "b": 12.443, "c": 6.373, "beta": 107.95}, "sites": [["Cs", "4e", 0.2444, 0.0829, 0.2112], ["Ga", "4e", 0.3136, 0.7278, 0.3623], ["S", "4e", 0.0554, 0.6733, 0.8678], ["S", "4e", 0.1977, 0.5818, 0.1453], ["S", "4e", 0.4882, 0.6724, 0.6992]], "relaxed_in": "r²SCAN+rVV10", "starting_structure": "a calculated one from the Materials Project"}, "values": {"refractive_index_at_long_wavelengths": 2.04, "electronic_permittivity": 4.17, "refractive_index_at_589_nm": 2.11, "refractive_index_at_589_nm_by_polarisation": {"at 7° from a": 2.02, "along b": 2.08, "nearly perpendicular to the ab plane": 2.21}, "birefringence_at_long_wavelengths": 0.172, "birefringence_at_589_nm": 0.191, "abbe_number": 23, "onset_of_direct_absorption_at_1_per_μm_eV": 3.85, "onset_above_band_gap_eV": 0.19, "onset_of_direct_absorption_at_10_per_μm_eV": 4.56, "direct_absorption_at_589_nm_per_μm": 0, "efficiency_of_an_ideal_solar_cell_0.5_μm_thick_by_direct_absorption_percent": 0.2}, "measured": ["The measured optical gap is 2.78 eV, at an unstated temperature, by diffuse reflectance spectroscopy, on a powder, taken here to be of the form with space group P2_1/c (Friedrich et al., Crystal Growth & Design, 2017).", "A measured optical gap includes the effect of vibrations, which usually narrow it, by as much as 1 eV in the widest gaps. The exciton's binding lowers it too, and only some calculations include that. It can lie above a calculated one where the gap is indirect or forbidden, or where it is read from a Tauc plot, which depends on the kind of transition that is assumed."], "ground_state": {"method": "r²SCAN+rVV10", "program": "dft", "energy_above_hull_meV_per_atom": 13, "magnetic_order": "none"}, "notes_on_the_results": {"notes": ["Every transition is moved up by 0.80 eV, which makes the least direct gap 3.71 eV, as in HSE06. The band gap in HSE06 is 3.66 eV, and without phonons nothing is absorbed between the two.", "The transition across r²SCAN+rVV10's least direct gap, at a point near k = (0.07, 0, 0.2), is weak: its Kane energy 2|p|²/m is 0.03 eV, as a mean over polarisations. The first transition at that point whose mean Kane energy is 1 eV or more lies 1.76 eV higher.", "Some polarisation reaches 1 per μm at 3.83 eV, and at 3.94 eV all of them do, a spread of 0.11 eV. The first polarisation lies along c and the last along b, 90° apart.", "Up to 11 eV, the mean ε₂, smoothed, has peaks of 0.56 at 4.1 eV, 7.6 at 7.1 eV and 9.6 at 8.2 eV."]}, "run_times": {"this_property": ["HSE06 single point with band energies (20 atoms, 18 k-points, bands at 10 k-points): 31 s on 32 vCPUs (AMD EPYC).", "r²SCAN+rVV10 single point with independent-particle optics, 2 runs (20 atoms, 40 k-points): 21 s (1 k-point for the optics, 43 empty bands) and 4.3 min (100 empty bands) on 16 vCPUs (AMD EPYC).", "Together these used 91 vCPU-minutes."]}}